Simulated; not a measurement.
{"formula": "Cu2HfTe3", "space_group": "C2/m", "property": "point defect", "of": {"defect": "Cu on Hf's site"}, "method": {"name": "r²SCAN supercell at one k-point, searched from several starting structures in PBEsol, corrected for its size, and set against HSE06's band edges", "program": "VASP 6.6.1, with our DFT code for the band edges and the permittivity, and pydefect 0.10.1 for the correction", "known_error": "This sort of defect wasn't checked systematically, but donors' levels deeper than 0.1 eV were 0.4 eV from measured ones on average, and anion vacancies' 0.6 eV; formation energies were 0.5 eV off for Schottky and Frenkel pairs, nearly all in halides, and a like calculation of neutral oxygen vacancies was 0.8 eV off."}, "notes": ["Charges from +1 to −3 were calculated, in a supercell of 48 atoms whose images lie 11.0 Å apart. There, at one mean-value k-point, away from Γ, VASP relaxed 18 defect structures with PBEsol, and then, with r²SCAN, the best at each charge that the defect held. A relaxation stops, often at its first step in the second functional, once it is predicted to gain under 4 meV more in the first or 8 meV in the second, and that gain is counted. One that runs out of steps may have up to 50 meV left. The size correction (after Kumagai and Oba) uses a static permittivity of 11 to 22 by axis, from our DFT code's perturbation theory with r²SCAN. That functional gives this crystal a direct gap of only 0.42 eV, so the permittivity is a rough one, from a coarse k-mesh that avoids the points of high symmetry.", "Where Cu has a partly filled d or f shell, its levels are less sure, since r²SCAN misplaces such a shell.", "Each charge's spin was chosen at a k-point that splits degenerate levels, and in PBEsol unless another came close there, so a higher one may be the true one. Only the nearest neighbours are listed, so longer bonds may be left out.", "The remaining notes are on the crystal's structure and ground state.", "The ground state's two gaps alone don't show whether spin–orbit coupling has inverted the bands.", "r²SCAN puts Cu's and Ag's filled d levels too high, so such a compound's gap is typically 0.6 to 1.1 eV too narrow, and can close."], "values": {"host_band_gap_eV": 0.55, "stable_charges": null, "transition_levels": [{"charges": "0/-1", "above_valence_band_eV": null, "below_conduction_band_eV": null}, {"charges": "-1/-2", "above_valence_band_eV": null, "below_conduction_band_eV": null}], "formation_energy_with_fermi_level_at_valence_band_top_eV": {"0": null, "-1": 1.33, "-2": null, "-3": 2.03}, "formation_energy_with_fermi_level_in_mid_gap_eV": null, "growth_for_these_energies": {"favours_the_defect": "most", "chemical_potentials_from_elements_at_0_K_eV": {"Cu": -0.05, "Hf": -2.85}, "in_equilibrium_with": ["solid CuTe from our own calculations"]}, "opposite_growth": {"chemical_potentials_from_elements_at_0_K_eV": {"Cu": 0.0, "Hf": -2.25}, "in_equilibrium_with": ["elemental Cu", "solid HfTe₂ from the Materials Project"], "adds_to_formation_energy_eV": 0.54}, "unpaired_electrons": {"-1": 2, "-2": 1}}, "structure": {"cell": {"a": 20.421, "b": 4.079, "c": 7.314, "beta": 98.89}, "sites": [["Cu", "4i", 0.0487, 0, 0.1492], ["Cu", "4i", 0.2859, 0, 0.5752], ["Hf", "4i", 0.3535, 0, 0.9469], ["Te", "4i", 0.0807, 0, 0.8226], ["Te", "4i", 0.2496, 0, 0.2176], ["Te", "4i", 0.4152, 0, 0.6389]], "relaxed_in": "r²SCAN", "starting_structure": "a measured one from the Crystallography Open Database"}, "ground_state": {"method": "r²SCAN", "program": "our DFT code", "energy_above_hull_meV_per_atom": 0, "magnetic_order": "none"}, "notes_on_the_results": {"notes": ["Aligned by the mean electrostatic potential, HSE06's valence-band top lies 0.30 eV below r²SCAN's, and its conduction-band bottom 0.03 eV above r²SCAN's, whose gap is 0.21 eV with the supercell's settings. These values leave out spin–orbit coupling, which narrows the ground state's gap by 0.10 eV. Unless it is said below, a deep level stays put while those edges move, so its depth changes by that edge's shift.", "The level (0/−1) isn't given: a further hole may well be held like the one before it, but this method can't show how deeply. It isn't known whether the defect can turn positive. At a charge of −1 the hole has a wide orbital made of the band's own states, so that hole's energy is counted from the valence-band top, and moves with it from r²SCAN to HSE06. It isn't clear whether one of its orbitals shifts with a band edge from r²SCAN to HSE06, which leaves its deepest level unsettled.", "At a charge of −2, with one unpaired electron and 47% of the atoms' spin on two Te and one Cu, it has 5 Te at 2.56 to 3.29 Å and 2 Cu at 2.58 to 2.68 Å, where Hf had 6 Te at 2.74 to 3.12 Å and 3 Cu at 2.85 to 3.01 Å (of which 1 Cu is now 3.68 Å away and 1 Te is now 3.71 Å away), and lies 0.7 Å off the site. At a charge of −1, with two unpaired electrons and 33% of the atoms' spin on two Te and one Cu, it has 5 Te at 2.56 to 3.29 Å and 2 Cu at 2.58 to 2.69 Å, where Hf had 6 Te at 2.74 to 3.12 Å and 3 Cu at 2.85 to 3.01 Å (of which 1 Cu is now 3.66 Å away and 1 Te is now 3.69 Å away), and lies 0.7 Å off the site.", "At a charge of −3 it or the atoms near it can rearrange, but the best such structure that was found misses being stable by 0.08 eV where it comes nearest: it has 2 Cu at 2.50 Å and 3 Te at 2.55 Å, where Hf had 6 Te at 2.74 to 3.12 Å and 3 Cu at 2.85 to 3.01 Å (of which 1 Cu is now 3.40 Å away and 3 Te are now 3.90 to 3.99 Å away), and lies 1.2 Å off the site.", "These further numbers aren't settled. By r²SCAN's own states, at 0, −1, −2 and −3, (0/−1) lies 0.23 eV inside the valence band. A carrier in a wide orbital is counted from its band edge there, and moves with it from r²SCAN to HSE06. The energy of so spread a hole depends on the cell. At its one k-point, the perfect crystal's highest filled level lies 0.38 eV below the valence-band top.", "A separate search, for the crystal's doping limits, found this defect lower, with a formation energy at the valence-band top of 1.25 eV at a charge of −2. So which charges are stable isn't settled, nor is any level or energy that this undercuts. The closed shell at a charge of −3 didn't come out stable, but may be, since in r²SCAN the size correction and the valence-band top's move to HSE06's come to over two thirds of its level's height.", "These numbers aren't settled, and are only for information. The charges that came out stable are 0, −1 and −2. With the Fermi level at the valence-band top, the formation energy came out at 1.31 eV or less at a charge of 0 and 1.41 eV at −2. A bound isn't a run's energy, but that of the next charge with a weakly bound carrier added. Counted from the valence-band top, the runs put the level (−1/−2) at 0.08 eV. In mid-gap the formation energy came out at 0.86 eV."]}, "run_times": {"this_property": ["Our DFT code, r²SCAN single point (12 atoms, 36 k-points): 8 s on 4 vCPUs (AMD EPYC 9R45).", "Our DFT code, HSE06 single point with band energies, 3 runs (12 atoms, 64 k-points): from 3.5 min (bands at 3 k-points) to 6.2 min (bands at 10 k-points) on 16 vCPUs (AMD EPYC), summing to 15 min.", "Our DFT code, HSE06 single point (12 atoms, 64 k-points): 3.0 min on 16 vCPUs (AMD EPYC).", "Our DFT code, r²SCAN single point with band energies (12 atoms, 80 k-points, bands at 4 k-points): 13 s on 4 vCPUs (Intel Xeon 6975P-C).", "Our DFT code, r²SCAN DFPT permittivity and Born charges with their ground state (12 atoms, 36 k-points): 3.2 min on 16 vCPUs (AMD EPYC).", "Our DFT code, r²SCAN DFPT Γ-point phonons with their ground state (12 atoms, 36 k-points): 29 min on 16 vCPUs (Intel Xeon).", "pydefect, finite-size charge corrections, 19 runs: 2 to 3 s each on 4 vCPUs (AMD EPYC), summing to 43 s.", "Its runs, timed or not, include those on the perfect crystal, and any on an element, but not those behind its hull of competing phases."]}}